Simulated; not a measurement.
{"formula": "BaMnMoO6", "space_group": "P312", "property": "electric field gradients and quadrupole couplings", "method": {"name": "r²SCAN+U (U = 1.7 eV on Mn and 2.7 eV on Mo)", "program": "dft", "known_error": "In our tests on 74 crystals, none a known magnet or with a U, 83 quadrupole couplings lay typically 10% from the measured ones, but small ones can be far off, and in four salts with nearly degenerate d orbitals Fe's Mössbauer splittings were mostly 1.6 to 3 times too large."}, "notes": ["The gradients are for atoms at rest. Vzz is the tensor's principal value of largest size. A coupling is the size of eQVzz/h, for the isotope's tabulated quadrupole moment Q (Stone, IAEA, INDC(NDS)-0833, 2021).", "The gradients are those of the magnetic state, whose order, uneven filling of the orbitals or slight distortion can give a site a gradient or an asymmetry that the structure's symmetry forbids. Where it makes a site's atoms differ, the largest is given. An NQR line leaves out the hyperfine field of that order, which would split it.", "The remaining notes are on the crystal's structure and ground state.", "In our tests on oxides, the gap in r²SCAN with a U missed measured ones by 0.5 eV on average, and was about as often too wide as too narrow.", "r²SCAN+U can choose the wrong magnetic order, or give one to a crystal that really has none."], "caution": "The crystal's structure or ground state is in some doubt; see the notes after the results.", "structure": {"cell": {"a": 5.116, "c": 5.709}, "sites": [["Ba", "1a", 0, 0, 0], ["Mn", "1d", "1/3", "2/3", 0.5], ["Mo", "1f", "2/3", "1/3", 0.5], ["O", "6l", 0.002, 0.3957, 0.311]], "relaxed_in": "r²SCAN+U (U = 1.7 eV on Mn and 2.7 eV on Mo)", "starting_structure": "a calculated one from the Alexandria database"}, "values": {"sites": {"Ba": {"Vzz_1e21_V_per_m2": -9.27, "asymmetry": 0.0, "isotope": "137Ba", "quadrupole_coupling_size_MHz": 52.9, "highest_NQR_line_MHz": 26.5}, "Mn": {"Vzz_1e21_V_per_m2": -0.089, "asymmetry": 0.0, "Vzz_axis": "along c", "isotope": "55Mn", "quadrupole_coupling_size_MHz": 0.711, "highest_NQR_line_MHz": 0.213}, "Mo": {"Vzz_1e21_V_per_m2": 1.71, "asymmetry": 0.0, "isotope": "95Mo", "quadrupole_coupling_size_MHz": 0.91, "highest_NQR_line_MHz": 0.273}, "O": {"Vzz_1e21_V_per_m2": 4.09, "asymmetry": 0.64, "isotope": "17O", "quadrupole_coupling_size_MHz": 2.53, "highest_NQR_line_MHz": 0.712}}}, "ground_state": {"method": "r²SCAN+U", "program": "dft", "energy_above_hull_meV_per_atom": 80, "magnetic_order": "ferromagnetic", "kind_of_order_is_decided_in_this_method": false}, "notes_on_the_results": {"notes": ["By Löwdin's projections, Mn's d orbitals hold 4.97 electrons, and dxy + dx²−y² − (dxz + dyz)/2 − dz² is +0.05, with z along the axis of Vzz. These counts move charge from anions to cations, so they compare only between sites with like neighbours, and to about 0.03 electron. A positive imbalance makes Vzz more positive, but uneven p orbitals, which aren't counted, often outweigh it.", "The remaining notes are on the crystal's structure and ground state.", "The magnetic order is undecided, since the lowest states are too close to rank with confidence.", "The gap depends on the order: in r²SCAN+U and on the same k-points, another state, with opposed spins and no net moment, has a gap that is 0.08 eV wider."]}, "run_times": {"this_property": ["r²SCAN+U single point with electric field gradients (9 atoms, 8×8×8 k-mesh, spin-polarised): 47 s on 4 vCPUs (AMD EPYC).", "r²SCAN+U single point (9 atoms, 8×8×8 k-mesh, spin-polarised): 58 s on 4 vCPUs (AMD EPYC).", "Together these used 7.0 vCPU-minutes."]}}